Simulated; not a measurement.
{"formula": "KLaF4", "space_group": "Pnma", "property": "electric field gradients and quadrupole couplings", "method": {"name": "r²SCAN", "program": "dft", "known_error": "In our tests on 74 crystals, 83 quadrupole couplings of various elements lay typically 10% from the measured ones, and within 25% four times in five, though small ones can be far off."}, "notes": ["The gradients are for atoms at rest. Vzz is the tensor's principal value of largest size. A coupling is the size of eQVzz/h, for the isotope's tabulated quadrupole moment Q (Stone, IAEA, INDC(NDS)-0833, 2021). A site's number counts its element's sites in the structure's order.", "The remaining notes are on the crystal's structure and ground state.", "The gap of a halide in r²SCAN is typically 25 to 35% too narrow, by our tests."], "caution": "Some of these results are doubtful; see the notes after them.", "values": {"sites": {"K": {"Vzz_1e21_V_per_m2": 1.37, "asymmetry": 0.72, "isotope": "39K", "quadrupole_coupling_size_MHz": 2.0, "highest_NQR_line_MHz": 1.08}, "La": {"Vzz_1e21_V_per_m2": -4.48, "asymmetry": 0.54, "Vzz_axis": "along b", "isotope": "139La", "quadrupole_coupling_size_MHz": 22.3, "highest_NQR_line_MHz": 4.64}, "F1": {"Vzz_1e21_V_per_m2": -2.12, "asymmetry": 0.81}, "F2": {"Vzz_1e21_V_per_m2": 1.74, "asymmetry": 0.53}, "F3": {"Vzz_1e21_V_per_m2": -2.7, "asymmetry": 0.36}, "F4": {"Vzz_1e21_V_per_m2": -1.53, "asymmetry": 0.45}}}, "structure": {"cell": {"a": 6.315, "b": 3.841, "c": 15.616}, "sites": [["K", "4c", 0.2223, 0.25, 0.2022], ["La", "4c", 0.2516, 0.25, 0.9373], ["F", "4c", 0.0053, 0.25, 0.06], ["F", "4c", 0.0872, 0.25, 0.8029], ["F", "4c", 0.1021, 0.25, 0.3632], ["F", "4c", 0.1379, 0.25, 0.5372]], "relaxed_in": "r²SCAN", "starting_structure": "a calculated one from the Materials Project"}, "ground_state": {"method": "r²SCAN", "program": "dft", "energy_above_hull_meV_per_atom": 0, "magnetic_order": "none"}, "notes_on_the_results": {"notes": ["Where the asymmetry is near 1, Vzz's sign and axis say little."]}, "run_times": {"this_property": ["r²SCAN single point with electric field gradients (24 atoms, 100 k-points): 46 s on 4 vCPUs (Intel Xeon)."]}}